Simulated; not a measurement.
{"material": "amorphous TeO₂", "defect": "N in place of O", "method": "These results are calculated by density functional theory, in the hybrid HSE06 unless a key names another functional. The film is modelled by 6 periodic cells, with no surface, which were chosen from 8 for a low energy and a wide gap. First the learned potential PET-MAD-S 1.6 quenched them from the melt at about 50 K/ps, with springs to keep hot anions from pairing. r²SCAN then aged each by keeping whichever of over 100 local disturbances lowered it, and r²SCAN+rVV10 relaxed it to zero stress. Plain r²SCAN then relaxed its atoms once more. Each site is a random O atom of a cell. The film only relaxes about the defect, and isn't melted or annealed with it, so an impurity that was there during growth may be bonded otherwise. Our plane-wave PAW DFT code relaxed each charge at fixed volume and spin, first in r²SCAN (500 eV) from distorted starts and from the neighbouring charges' structures, and then in HSE06 (450 eV) from the best of those, at Γ. Spin–orbit coupling and zero-point motion are left out. Charged cells have Kumagai and Oba's correction, and vertical levels that of Gake et al., both in our own code, with the film's dielectric constants from perturbation theory in r²SCAN, at Γ in one to three of its cells.", "known_error": "In our tests, mostly on vacancies, H and main-group guests in oxides and nitrides, a site's thermodynamic level in HSE06 moved by 0.05 eV in VASP at the same structures (root mean square), by 0.2 in a cell four times as large, and by 0.2 with 60% more starts, which moved a mean of six sites by 0.1. Most hardly moved, and a few by 1 eV or more. Those starts moved HSE06's vertical levels by 0.4 eV, and formation energies in both HSE06 and r²SCAN by 0.2, apart from two sites in Si₃N₄. Where we compared them, HSE06's gaps of such cells lay from about 1.5 eV under measured ones (SiO₂ and AlN) to about 1 over (Nb₂O₅), so whether a level near an edge is in a real film's gap isn't settled.", "check_against_measurements": "In HSE06, eleven vertical levels in amorphous oxides were 0.9 eV from measured absorption, photoemission and detrapping energies (root mean square), which misses our bar of 0.6, though an absorption also has the attraction that these leave out. The error in a change was 1.2 eV, against 2.1 for predicting none. HSE06's thermodynamic levels in two silicate glasses failed against redox potentials in melts: under 80% of pairs were in order, and changes were worse than predicting none. A melt compensates each charge and these cells don't, and the errors follow the defect's charge, by about 1 eV for each unit.", "definitions": "A level is the Fermi level at which two relaxed charges are equal in energy, whatever barrier lies between them. A vertical level keeps the atoms of its first charge, and has no attraction between electron and hole. Each method's edges are its own highest filled and lowest empty levels of the same cell with nothing added. They can be tail states, and they and the film's own traps can lie on the miscoordinated atoms that a fast quench leaves. U is the level at which a charge gains an electron less that at which it loses one. It is given only at sites where every carrier is on or beside the defect, so its mean needn't be the difference of the mean levels. A carrier counts as spread if under about half of it lies in a sphere of 15 atoms' volume. So small a cell can't hold a shallow, hydrogen-like state. A state with no unpaired electron is spin-restricted. Each method has its own state of each charge, which is the lowest that it found, except that one with a spread carrier has to be 0.7 eV lower to count, and one with a carrier trapped elsewhere 0.5 eV. Charges that weren't tried can be lower, as the film itself can trap further carriers. A bond is any contact within 0.45 Å of the covalent radii's sum that no third atom bridges at over 80°. Formation energies have the Fermi level at the method's own valence edge, and exchange atoms with N₂ molecules and O₂ molecules. They leave out what the glass itself gained, where undoing the defect shows a gain. An atom's spin or share is that in its Voronoi cell.", "charges_tried": ["+1", "0", "−1"], "site": "1 of 6", "place_angstrom": [5.95, 3.59, 5.44], "bonds_of_the_O_that_was_there_in_r2scan": "Te at 1.89, Te at 2.23 Å", "the_host_cells_atoms_by_number_of_bonds_in_r2scan": {"O": {"1": 5, "2": 60, "3": 3}, "Te": {"3": 7, "4": 22, "5": 5}}, "structure_before_relaxing_made_from_the_r2scan_host": {"lattice_angstrom": [[11.894, 0.206, -0.217], [0.2, 11.79, -0.19], [-0.205, -0.193, 11.288]], "positions_angstrom": {"O1": [2.21, 4.46, 8.85], "O2": [6.53, 3.97, 1.9], "O3": [2.12, 2.69, 11.15], "O4": [11.1, 4.99, 8.81], "O5": [1.44, 1.17, 5.72], "O6": [6.13, 6.05, 4.78], "O7": [7.76, 10.68, 8.8], "O8": [3.47, 2.15, 4.01], "O9": [0.58, 11.64, 7.72], "O10": [4.04, 11.65, 2.13], "O11": [8.65, 6.11, 3.17], "O12": [6.96, 3.27, 10.67], "O13": [4.02, 6.39, 2.99], "O14": [11.91, 0.46, 3.12], "O15": [9.44, 11.64, 6.74], "O16": [11.29, 5.14, 3.7], "O17": [0.77, 2.65, 7.85], "O18": [10.37, 1.85, 8.34], "O19": [0.16, 1.11, 0.31], "O20": [1.53, 3.84, 5.08], "O21": [10.09, 8.66, 6.51], "O22": [5.46, 8.02, -0.39], "O23": [8.98, 9.39, 4.26], "O24": [7.73, 1.47, 8.66], "O25": [0.63, 7.56, 5.93], "O26": [10.71, 2.7, 3.74], "O27": [9.39, 2.39, 10.83], "O28": [6.33, 3.64, 8.11], "O29": [0.35, 8.3, 0.06], "O30": [11.64, 10.17, 4.73], "O31": [12.02, 7.44, 8.4], "O32": [8.0, 5.2, 6.69], "O33": [4.45, 2.4, 1.49], "O34": [3.13, 10.97, 8.52], "O35": [6.31, 9.31, 4.56], "O36": [0.74, 5.66, 11.02], "O37": [1.7, 5.24, 2.71], "O38": [11.4, 3.94, 1.26], "O39": [2.45, 9.65, 5.96], "O40": [6.12, 10.71, 0.48], "O41": [1.03, 10.29, 10.0], "O42": [5.08, 10.09, 6.92], "O43": [4.25, 8.02, 4.93], "O44": [8.81, 5.07, 0.49], "O45": [7.54, 7.85, 6.52], "O46": [4.6, 9.09, 2.47], "O47": [10.01, 6.34, 5.62], "O48": [10.79, 3.91, 6.27], "O49": [4.11, 0.69, 6.38], "O50": [7.52, 6.53, 9.45], "O51": [8.77, 10.65, 0.3], "O52": [3.41, 1.8, 8.74], "O53": [6.19, 1.81, 3.61], "O54": [4.81, 6.1, 9.04], "O55": [1.64, 10.48, 1.33], "O56": [2.61, 7.63, 10.27], "O57": [3.59, 5.32, 0.14], "O58": [3.02, 0.16, 11.17], "O59": [1.59, 7.94, 3.24], "O60": [7.55, 11.6, 4.53], "O61": [8.55, 2.24, 5.02], "O62": [9.66, 8.86, 9.7], "O63": [9.25, 0.77, 2.26], "O64": [7.17, 1.32, 0.73], "O65": [2.77, 7.43, 7.61], "O66": [7.71, 7.5, 0.85], "O67": [11.44, 9.77, 2.12], "Te68": [6.1, 5.13, 6.54], "Te69": [9.26, 6.58, 1.53], "Te70": [10.16, 0.87, 3.9], "Te71": [7.91, 9.32, 10.11], "Te72": [1.35, 8.66, 7.29], "Te73": [10.76, 8.46, 4.71], "Te74": [4.12, 7.83, 9.1], "Te75": [2.84, 1.34, 1.45], "Te76": [12.37, 4.76, 7.45], "Te77": [7.64, 11.56, 1.57], "Te78": [4.21, 9.98, 5.25], "Te79": [1.49, 0.18, 9.62], "Te80": [2.44, 6.72, 0.54], "Te81": [5.63, 7.49, 3.6], "Te82": [6.3, 6.21, 10.78], "Te83": [2.8, 2.44, 5.76], "Te84": [0.64, 3.61, 3.24], "Te85": [5.13, 3.34, 3.06], "Te86": [1.01, 10.26, 3.34], "Te87": [6.88, 1.57, 5.43], "Te88": [11.19, 6.9, 9.94], "Te89": [11.53, 1.53, 6.77], "Te90": [3.37, 3.54, 10.01], "Te91": [9.76, 4.54, 4.77], "Te92": [4.47, 0.24, 8.17], "Te93": [7.79, 9.93, 5.64], "Te94": [7.96, 3.34, 9.02], "Te95": [9.04, 7.0, 7.18], "Te96": [11.92, 10.37, 0.14], "Te97": [2.41, 6.52, 4.06], "Te98": [9.42, 11.98, 8.54], "Te99": [8.15, 3.11, 1.05], "Te100": [4.36, 10.14, 0.96], "Te101": [11.28, 2.83, 10.88], "N102": [5.95, 3.59, 5.44]}}, "gap_in_hse06_ev": 4.0, "gap_in_r2scan_ev": 3.18, "levels": [{"charges": "+1/0", "above_valence_edge_in_hse06_ev": 1.92, "below_conduction_edge_in_hse06_ev": 2.08, "above_valence_edge_in_r2scan_ev": 1.23}, {"charges": "0/−1", "above_valence_edge_in_hse06_ev": 0.91, "below_conduction_edge_in_hse06_ev": 3.1, "above_valence_edge_in_r2scan_ev": 0.56}, {"charges": "+1/−1", "above_valence_edge_in_hse06_ev": 1.41, "below_conduction_edge_in_hse06_ev": 2.59, "above_valence_edge_in_r2scan_ev": 0.9}], "vertical_levels": [{"from_charge": "0", "to_charge": "−1", "above_valence_edge_in_hse06_ev": 1.94, "below_conduction_edge_in_hse06_ev": 2.06}, {"from_charge": "−1", "to_charge": "0", "above_valence_edge_in_hse06_ev": 0.12, "below_conduction_edge_in_hse06_ev": 3.88}], "u_by_charge_in_hse06_ev": {"0": -1.01}, "states_in_hse06": [{"charge": "+1", "unpaired_electrons": 0, "carriers": "on or beside the defect", "lowest_of_the_charges_tried_at_fermi_levels": "below 1.41 eV", "formation_energy_in_hse06_ev": 2.57, "formation_energy_in_r2scan_ev": 3.1, "correction_included_in_hse06_ev": 0.02, "bonds_of_the_added_N": "O at 1.43, Te at 1.99, Te at 2.17 Å", "new_bonds_between_anions": ["O6–N102 at 1.43 Å"], "other_minima": [{"uncorrected_energy_over_this_in_hse06_ev": 1.13, "unpaired_electrons": 2, "carriers": "some trapped elsewhere in the film"}], "unpaired_electrons_tried_in_either_method": [0, 2], "starts": {"HSE06": 2, "r²SCAN": 15}, "largest_force_ev_per_angstrom": 0.049, "relaxed_positions_of_atoms_that_moved_over_0.15_angstrom": {"O2": [6.43, 4.07, 1.7], "O3": [1.95, 2.69, 11.12], "O5": [1.24, 1.18, 5.72], "O6": [6.51, 4.53, 4.34], "O8": [3.33, 1.84, 3.98], "O9": [0.61, 11.73, 7.89], "O10": [4.11, 11.43, 2.32], "O11": [8.64, 6.26, 3.18], "O19": [0.06, 1.09, 0.2], "O21": [10.03, 8.71, 6.37], "O22": [5.51, 8.02, -0.65], "O23": [9.05, 9.53, 4.11], "O27": [9.37, 2.53, 10.82], "O32": [8.22, 5.14, 6.81], "O34": [3.2, 10.89, 8.7], "O35": [6.34, 9.52, 4.27], "O45": [7.54, 7.67, 6.18], "O46": [4.8, 8.84, 2.21], "O49": [3.86, 0.44, 6.46], "O50": [7.43, 6.38, 9.32], "O53": [6.26, 1.97, 3.62], "O54": [4.7, 5.98, 8.95], "O58": [3.15, 0.05, 11.46], "O60": [7.64, 11.74, 4.54], "O61": [8.61, 2.31, 5.19], "O62": [9.66, 8.86, 9.9], "O65": [2.6, 7.34, 7.59], "Te68": [6.34, 5.08, 6.98], "Te74": [4.06, 7.72, 8.97], "Te75": [2.98, 1.23, 1.83], "Te78": [4.09, 10.12, 5.39], "Te81": [5.57, 7.78, 3.55], "Te83": [2.71, 2.32, 5.67], "Te85": [5.25, 3.54, 3.05], "Te87": [6.88, 1.77, 5.46], "Te93": [7.8, 10.04, 5.43], "Te94": [8.22, 3.25, 9.15], "Te100": [4.35, 10.24, 0.82], "N102": [6.09, 3.79, 5.49]}}, {"charge": "0", "unpaired_electrons": 1, "carriers": "on or beside the defect", "formation_energy_in_hse06_ev": 4.49, "formation_energy_in_r2scan_ev": 4.33, "bonds_of_the_added_N": "Te at 1.97, Te at 2.13, Te at 2.45 Å", "atoms_with_most_spin": [{"atom": "N102", "spin": 0.61}, {"atom": "O60", "spin": 0.1, "from_the_added_atom_angstrom": 4.0, "bonds": "Te at 1.95, Te at 2.00 Å"}, {"atom": "Te87", "spin": 0.1, "from_the_added_atom_angstrom": 2.1, "bonds": "O at 1.83, O at 1.95, O at 1.95, N at 2.13 Å"}], "unpaired_electrons_tried_in_either_method": [1], "starts": {"HSE06": 1, "r²SCAN": 13}, "largest_force_ev_per_angstrom": 0.031, "relaxed_positions_of_atoms_that_moved_over_0.15_angstrom": {"O60": [7.43, 11.62, 4.63]}}, {"charge": "−1", "unpaired_electrons": 0, "lowest_of_the_charges_tried_at_fermi_levels": "above 1.41 eV", "formation_energy_in_hse06_ev": 5.4, "formation_energy_in_r2scan_ev": 4.89, "correction_included_in_hse06_ev": 0.06, "bonds_of_the_added_N": "Te at 1.94, Te at 2.06, Te at 2.19 Å", "unpaired_electrons_tried_in_either_method": [0], "starts": {"HSE06": 1, "r²SCAN": 7}, "largest_force_ev_per_angstrom": 0.025, "relaxed_positions_of_atoms_that_moved_over_0.15_angstrom": {"O28": [6.42, 3.5, 8.01], "O50": [7.55, 6.7, 9.46], "O53": [6.14, 1.67, 3.55], "O60": [7.69, 11.58, 4.46], "O62": [9.69, 8.85, 9.89], "Te68": [6.09, 5.0, 6.42], "N102": [6.06, 3.5, 5.19]}}]}